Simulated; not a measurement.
{"formula": "Y7Ru2Se2", "space_group": "Imm2", "property": "magnetic moments under pressure", "method": {"name": "r²SCAN, from cells of slightly less and more volume with the shape and atoms relaxed, at 0 K", "program": "dft", "known_error": "In our tests of r²SCAN on three strongly magnetic metals, the net moment's fall with pressure was within 12% of the measured one in two of them, but three times too small in YFe₂, and in 29 crystals whose d ln m/d ln V was 1 or more, another meta-GGA found no magnetic order in half, and typically differed by a factor of two in the rest."}, "caution": "Some of these results are doubtful; see the notes after them.", "values": {"log_moment_slope_with_log_volume": 1.71, "hydrostatic_bulk_modulus_GPa": 69.2}, "structure": {"cell": {"a": 3.908, "b": 15.292, "c": 9.2}, "sites": [["Y", "2a", 0, 0, 0], ["Y", "4d", 0, 0.1248, 0.411], ["Y", "4d", 0, 0.316, 0.6214], ["Y", "4d", 0, 0.3587, 0.2542], ["Ru", "4d", 0, 0.2409, 0.9259], ["Se", "2a", 0, 0, 0.6591], ["Se", "2b", 0, 0.5, 0.7544]], "relaxed_in": "r²SCAN", "starting_structure": "a guess, made by putting other elements into another crystal's structure, and relaxing or resizing it with learned potentials"}, "ground_state": {"method": "r²SCAN", "program": "dft", "energy_above_hull_meV_per_atom": 24, "magnetic_order": "ferromagnetic"}, "notes_on_the_results": {"notes": ["With 2% less and more volume (steps of 0.02 in ln V), and the shape and atoms relaxed, in the same magnetic order, the pressure changes by +1.44 and −1.32 GPa, which is a bulk modulus of 69.2 GPa. Each 1% of volume changes a by 0.23%, b by 0.34% and c by 0.43%.", "The integral of the spin density's size, which is 0.13 μB per atom, changes by −3.47% when squeezed and by +3.37% when stretched, so d ln m/d ln V is 1.71. The net moment changes by −0.023 and +0.016 μB per formula unit.", "Its elastic constants didn't settle whether the structure is mechanically stable, and these results are for it with its symmetry kept.", "The remaining notes are on the crystal's structure and ground state.", "DFT often gives a metal weak moments that the real one lacks, so this one's may not be real."]}, "run_times": {"this_property": ["r²SCAN relaxation in a fixed cell, 8 runs (11 atoms, 400 k-points, spin-polarised): from 85 s (3 steps) to 7.3 min (4 steps) on 16 vCPUs, summing to 30 min."]}}